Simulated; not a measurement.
{"material": "amorphous SiO₂/largely crystalline HfO₂ with an oxide layer of 75% Ge and 25% Pm", "family": "dipole layers between amorphous silica and largely crystalline hafnia", "design": {"dopant": "Ge", "codopant": "Pm", "share": 25}, "added_cations_1e14_per_cm2": {"Ge": 5.44, "Pm": 1.81}, "method": "Learned potentials made this structure. NEP89 quenched the two films, and PET-MAD relaxed them, and then, with every mass set to 25 u, melted the middle of the stack at 5000 K, held it at 3200 K for 4.5 ps, cooled it to 1400 K in 9 ps and then to 100 K, and relaxed it. r²SCAN in our DFT code at 500 eV (PAW, Γ point, dipole correction) then relaxed it for up to 12 steps, towards 0.12 eV/Å. Atoms tagged 0 stayed where the potentials put them, and those tagged 2 moved as one body. The undoped stacks' and crystalline oxides' values were calculated beforehand in our DFT code, with the same PAW files. A threshold shift is the vacuum step of a blank, which is the same stack with a layer of HfO₂, less this stack's. The learned potential is poor for open 4f shells, so it melted La in place of Pm, and only the DFT relaxation tells the two apart. There Pm is trivalent, with its 4f electrons held in the core, so their levels are left out of the gap.", "check_against_measurements": "This method missed its check: for six elements, differences between mean shifts were 0.32 V off, where 0.25 was allowed and predicting no change gives 0.44. That supports a large change's direction, and not its size. The other quantities are unchecked. No measured shift was compared for Ge. No measured shift was compared for Pm.", "limits": "There is no silicon channel, gate metal or fixed charge, and the layer was put at the interface by hand. The potentials have no explicit long-range electrostatics. PET-MAD's energies favour large dipoles more than r²SCAN's do, so it probably exaggerates differences between layers. The slab's free faces can set its gap. The melt's height is fixed by an assumed volume for each oxide, which the added thickness mostly repeats.", "note": "This is one small glass. Its step scatters from glass to glass by 0.6 to 1.2 V, depending on the layer, so only the mean of many is a prediction. A state's shares are as our DFT code divides it among the atoms, and another division would give other shares.", "caution": "Some of these results are doubtful; see the notes after them.", "zero_of_the_shifts": "The blank only adds HfO₂ to HfO₂, which should shift nothing, yet its vacuum step lies 0.26 ± 0.05 V from that of the stack with no layer, for an unknown cause. So the zero of these shifts is unsure by about that much, and those from the blank were mostly more negative than the measured ones. This layer's mean shift is negative from the blank and positive from the stack with no layer, so the calculation doesn't show which way it moves a threshold.", "threshold_shift_of_all_cells_V": {"mean": -0.128, "standard_error": 0.075, "cells": 126, "mean_from_the_stack_with_no_layer": 0.147}, "r2SCAN": {"vacuum_step_hafnia_less_silica_eV": -1.402, "slab_gap_eV": 4.188, "highest_filled_state_shares": {"O": 0.95, "Si": 0.0, "Hf": 0.05, "Ge": 0.0, "Pm": 0.0}, "lowest_empty_state_shares": {"O": 0.55, "Si": 0.0, "Hf": 0.19, "Ge": 0.24, "Pm": 0.02}, "threshold_shift_V": 0.348, "largest_force_left_eV_per_angstrom": 0.109, "dopants": {"Ge": {"effective_coordination_number": 3.96, "oxygen_bond_angstrom": 1.757, "share_of_its_oxygens_on_Si": 0.14, "share_of_its_oxygens_on_Hf": 0.57}, "Pm": {"effective_coordination_number": 5.82, "oxygen_bond_angstrom": 2.43, "share_of_its_oxygens_on_Si": 0.09, "share_of_its_oxygens_on_Hf": 0.64}}, "Si_O_Si_bridges": 46, "oxygens_on_one_Si": 4, "O_O_bonds": 0}, "structure_from_the_learned_potentials": {"cell_angstrom": [10.5, 10.5, 29.0], "elements": "O Si O O O Si Si Si Si O O Si O O Si O O Si O O O Si O O O O O Si Si Si O O O O O Si O Si O Si O O O Si Si O O O Si Si O O Si O Si O O O O O O Si O O Si O O O O O O Si Hf O O Hf O Hf O Hf O O Hf O Hf O O O O O Hf Hf Hf O O Hf O O O Hf O Hf O Hf O O O O Hf Hf Hf Hf O Hf O O O Hf O O O O O Hf O Hf O O O O Hf O O O O Hf O O O O O Hf O O O O O O O O O Ge O Ge O Pm Ge Pm O Ge Ge O Ge O O O O", "tags": "00010110100001111010110111100011010001011100000110011110100001100101011122221121112222111111222122112222111122111222211221212211111221112122221111111111111111111111111", "positions_angstrom": [[9.705, 2.914, 5.241], [5.353, 4.503, 6.652], [2.316, 9.972, 5.766], [6.141, 3.71, 10.55], [0.91, 6.389, 7.582], [9.34, 6.168, 11.83], [5.957, 0.094, 11.405], [0.956, 6.766, 5.982], [1.732, 7.148, 11.591], [6.154, 0.969, 7.847], [7.594, 1.298, 5.679], [10.492, 2.656, 8.391], [0.578, 3.699, 7.296], [7.917, 8.669, 10.138], [4.908, 2.682, 10.827], [1.618, 7.326, 9.974], [1.886, 10.333, 10.498], [9.18, 1.547, 6.018], [5.193, 10.061, 10.065], [6.654, 5.392, 6.272], [1.163, 3.67, 11.656], [2.069, 10.108, 12.117], [1.204, 1.643, 8.769], [0.892, 0.215, 13.018], [2.719, 4.788, 16.5], [5.398, 1.554, 11.875], [9.237, 4.554, 12.074], [7.882, 5.614, 7.278], [3.874, 9.891, 6.302], [2.011, 6.292, 8.767], [0.301, 6.73, 12.202], [6.449, 6.315, 9.926], [5.508, 2.968, 6.135], [2.704, 5.876, 11.866], [10.183, 0.298, 5.668], [0.75, 9.684, 6.231], [4.953, 0.424, 5.6], [7.814, 7.175, 9.569], [9.308, 1.839, 7.616], [2.44, 4.468, 11.088], [9.342, 0.926, 14.641], [3.696, 3.538, 11.413], [0.666, 5.363, 5.159], [6.073, 1.426, 6.282], [3.725, 6.947, 6.465], [9.153, 5.271, 6.433], [5.13, 4.514, 8.273], [2.208, 4.844, 9.502], [10.101, 3.324, 11.414], [10.303, 4.247, 5.975], [4.221, 5.457, 6.007], [9.902, 3.229, 9.798], [0.862, 0.104, 9.235], [9.87, 10.46, 9.872], [6.32, 4.774, 9.366], [3.804, 10.355, 7.866], [9.641, 2.008, 12.223], [2.442, 7.147, 5.529], [4.506, 8.368, 6.228], [0.769, 9.697, 7.864], [0.193, 8.203, 5.765], [8.639, 9.976, 10.786], [7.424, 0.53, 10.86], [7.91, 7.113, 7.928], [4.909, 0.551, 8.816], [2.252, 8.498, 12.295], [7.689, 4.542, 8.499], [4.403, 1.948, 9.474], [3.37, 6.848, 8.061], [3.368, 0.311, 12.819], [9.068, 6.403, 10.253], [9.837, 0.648, 13.143], [0.89, 6.504, 23.402], [0.882, 2.502, 21.834], [0.89, 5.027, 22.018], [4.388, 1.25, 23.415], [9.578, 8.944, 20.244], [0.519, 7.426, 16.488], [2.64, 5.354, 23.834], [0.915, 2.046, 19.468], [10.196, 5.382, 16.486], [0.883, 3.691, 18.308], [6.138, 3.913, 22.308], [6.14, 0.102, 23.841], [0.886, 1.247, 23.414], [7.886, 10.281, 22.02], [9.62, 3.684, 20.207], [4.484, 1.536, 17.541], [2.843, 1.117, 19.431], [0.408, 3.454, 14.798], [3.516, 6.798, 15.948], [4.392, 2.383, 19.658], [7.889, 6.503, 23.405], [4.385, 7.751, 21.827], [0.888, 10.282, 22.013], [2.876, 0.075, 17.514], [2.637, 2.544, 23.789], [7.883, 2.503, 21.829], [2.446, 8.358, 16.608], [2.619, 4.911, 18.647], [6.141, 7.793, 23.782], [7.888, 1.252, 23.413], [4.389, 10.278, 22.026], [2.638, 3.912, 22.313], [9.66, 6.463, 20.01], [0.04, 8.719, 17.897], [1.03, 0.782, 17.828], [4.58, 9.385, 18.265], [6.138, 9.165, 22.31], [9.637, 9.168, 22.299], [8.008, 2.45, 19.73], [4.306, 7.633, 19.652], [2.608, 3.513, 20.186], [4.389, 6.498, 23.41], [2.632, 7.796, 23.78], [9.631, 2.548, 23.791], [7.884, 7.753, 21.82], [9.713, 5.063, 18.591], [2.861, 6.313, 20.01], [9.639, 5.358, 23.832], [4.388, 5.027, 22.019], [7.916, 5.615, 14.983], [9.639, 7.798, 23.77], [0.766, 7.88, 19.723], [4.385, 2.499, 21.829], [2.637, 9.164, 22.305], [1.03, 6.368, 18.273], [6.129, 8.956, 20.239], [7.577, 9.277, 18.184], [6.247, 1.152, 19.506], [7.946, 7.663, 19.668], [9.64, 0.104, 23.83], [6.138, 5.352, 23.833], [7.997, 6.261, 18.135], [7.216, 1.529, 16.51], [6.288, 4.975, 18.355], [2.634, 0.101, 23.833], [4.415, 4.004, 18.521], [7.888, 5.03, 22.017], [0.89, 7.752, 21.816], [6.135, 2.544, 23.784], [9.636, 3.915, 22.314], [6.279, 3.698, 20.085], [9.638, 8.045, 15.243], [9.112, 9.891, 12.341], [6.051, 3.982, 16.497], [4.663, 7.308, 14.436], [5.89, 9.424, 12.519], [6.076, 6.517, 19.744], [4.37, 6.497, 17.757], [4.821, 2.146, 14.759], [1.174, 4.713, 15.605], [7.142, 8.488, 14.868], [5.623, 2.272, 16.351], [9.464, 1.257, 19.179], [8.554, 3.556, 15.354], [6.131, 10.033, 18.815], [9.291, 0.059, 16.925], [2.551, 0.69, 15.66], [5.61, 8.749, 14.115], [8.273, 7.215, 14.477], [8.112, 3.743, 18.137], [3.805, 0.733, 14.471], [1.662, 6.378, 15.006], [8.3, 7.018, 12.722], [4.836, 9.946, 15.108], [2.55, 8.872, 20.058]]}, "structure_after_r2SCAN": {"cell_angstrom": [10.5, 10.5, 29.0], "elements": "O Si O O O Si Si Si Si O O Si O O Si O O Si O O O Si O O O O O Si Si Si O O O O O Si O Si O Si O O O Si Si O O O Si Si O O Si O Si O O O O O O Si O O Si O O O O O O Si Hf O O Hf O Hf O Hf O O Hf O Hf O O O O O Hf Hf Hf O O Hf O O O Hf O Hf O Hf O O O O Hf Hf Hf Hf O Hf O O O Hf O O O O O Hf O Hf O O O O Hf O O O O Hf O O O O O Hf O O O O O O O O O Ge O Ge O Pm Ge Pm O Ge Ge O Ge O O O O", "tags": "00010110100001111010110111100011010001011100000110011110100001100101011122221121112222111111222122112222111122111222211221212211111221112122221111111111111111111111111", "positions_angstrom": [[9.705, 2.914, 5.241], [5.353, 4.503, 6.652], [2.316, 9.972, 5.766], [6.143, 3.722, 10.546], [0.91, 6.389, 7.582], [9.291, 6.113, 11.76], [6.025, 0.109, 11.347], [0.956, 6.766, 5.982], [1.675, 7.094, 11.585], [6.154, 0.969, 7.847], [7.594, 1.298, 5.679], [10.492, 2.656, 8.391], [0.578, 3.699, 7.296], [7.959, 8.654, 10.117], [4.926, 2.682, 10.817], [1.58, 7.295, 9.973], [1.95, 10.243, 10.383], [9.18, 1.547, 6.018], [5.232, 10.055, 10.04], [6.654, 5.392, 6.272], [1.17, 3.612, 11.599], [2.1, 10.041, 11.99], [1.204, 1.643, 8.769], [0.967, 0.251, 12.866], [2.776, 4.614, 16.082], [5.47, 1.558, 11.836], [9.229, 4.509, 12.036], [7.882, 5.614, 7.278], [3.874, 9.891, 6.302], [2.011, 6.292, 8.767], [0.232, 6.695, 12.172], [6.449, 6.319, 9.92], [5.508, 2.968, 6.135], [2.656, 5.831, 11.854], [10.183, 0.298, 5.668], [0.75, 9.684, 6.231], [4.953, 0.424, 5.6], [7.819, 7.165, 9.556], [9.308, 1.839, 7.616], [2.441, 4.431, 11.054], [9.451, 0.858, 14.567], [3.706, 3.524, 11.411], [0.666, 5.363, 5.159], [6.073, 1.426, 6.282], [3.725, 6.947, 6.465], [9.153, 5.271, 6.433], [5.13, 4.514, 8.273], [2.226, 4.831, 9.475], [10.101, 3.292, 11.385], [10.303, 4.247, 5.975], [4.221, 5.457, 6.007], [9.885, 3.234, 9.775], [0.881, 0.099, 9.206], [9.908, 10.472, 9.866], [6.32, 4.779, 9.361], [3.804, 10.355, 7.866], [9.62, 1.974, 12.17], [2.442, 7.147, 5.529], [4.506, 8.368, 6.228], [0.769, 9.697, 7.864], [0.193, 8.203, 5.765], [8.673, 9.964, 10.751], [7.484, 0.542, 10.79], [7.91, 7.113, 7.928], [4.909, 0.551, 8.816], [2.183, 8.447, 12.283], [7.689, 4.542, 8.499], [4.396, 1.941, 9.477], [3.37, 6.848, 8.061], [3.459, 0.201, 12.587], [9.074, 6.35, 10.182], [9.906, 0.617, 13.057], [0.971, 6.328, 22.966], [0.963, 2.326, 21.398], [0.971, 4.851, 21.583], [4.469, 1.074, 22.979], [9.663, 8.783, 19.817], [0.56, 7.264, 16.082], [2.721, 5.177, 23.399], [0.976, 1.898, 19.072], [10.237, 5.213, 16.093], [0.959, 3.52, 17.883], [6.218, 3.737, 21.872], [6.221, -0.075, 23.405], [0.967, 1.07, 22.978], [7.967, 10.104, 21.584], [9.704, 3.498, 19.779], [4.562, 1.369, 17.195], [2.896, 0.968, 19.039], [0.394, 3.277, 14.47], [3.544, 6.648, 15.542], [4.455, 2.224, 19.228], [7.97, 6.326, 22.969], [4.466, 7.574, 21.391], [0.969, 10.106, 21.577], [2.915, -0.118, 17.169], [2.718, 2.367, 23.353], [7.964, 2.327, 21.393], [2.489, 8.212, 16.219], [2.696, 4.751, 18.222], [6.222, 7.617, 23.346], [7.968, 1.075, 22.977], [4.47, 10.102, 21.59], [2.719, 3.735, 21.877], [9.757, 6.298, 19.612], [0.095, 8.542, 17.501], [1.062, 0.573, 17.489], [4.657, 9.225, 17.868], [6.219, 8.989, 21.874], [9.718, 8.991, 21.863], [8.066, 2.298, 19.292], [4.382, 7.466, 19.215], [2.671, 3.354, 19.758], [4.47, 6.322, 22.974], [2.713, 7.62, 23.344], [9.712, 2.371, 23.355], [7.965, 7.577, 21.384], [9.806, 4.907, 18.198], [2.92, 6.164, 19.584], [9.72, 5.182, 23.397], [4.468, 4.85, 21.584], [7.877, 5.436, 14.818], [9.72, 7.622, 23.334], [0.854, 7.703, 19.295], [4.466, 2.323, 21.394], [2.718, 8.988, 21.869], [1.109, 6.202, 17.842], [6.214, 8.792, 19.812], [7.665, 9.141, 17.782], [6.323, 0.988, 19.115], [8.036, 7.517, 19.244], [9.72, -0.073, 23.394], [6.219, 5.175, 23.397], [8.095, 6.112, 17.748], [7.303, 1.402, 16.183], [6.371, 4.841, 17.926], [2.714, -0.075, 23.398], [4.492, 3.867, 18.126], [7.969, 4.854, 21.581], [0.971, 7.576, 21.38], [6.216, 2.368, 23.348], [9.717, 3.739, 21.878], [6.376, 3.552, 19.639], [9.615, 7.91, 14.951], [9.157, 9.857, 12.298], [6.13, 3.819, 16.128], [4.664, 7.248, 14.06], [6.05, 9.435, 12.443], [6.146, 6.37, 19.305], [4.411, 6.346, 17.338], [4.851, 2.066, 14.465], [1.215, 4.54, 15.215], [7.077, 8.295, 14.846], [5.705, 2.114, 16.022], [9.502, 1.095, 18.747], [8.6, 3.392, 15.168], [6.205, 9.88, 18.4], [9.377, -0.121, 16.686], [2.551, 0.616, 15.369], [5.649, 8.686, 13.964], [8.195, 7.044, 14.35], [8.232, 3.593, 17.685], [3.839, 0.661, 14.231], [1.698, 6.217, 14.624], [8.183, 6.933, 12.587], [4.842, 9.877, 14.941], [2.623, 8.725, 19.602]]}, "notes_on_the_results": {"known_limit": "Where our DFT code holds a lanthanide's 4f shell in the core, it uses pslibrary's PAW files with an added f projector. That projector was set by agreement with VASP, so a repeat in VASP isn't wholly independent. "}, "run_times": ["melt and quench of 2 cells with the learned potential PET-MAD, 64 runs (167 atoms): 2,065 to 4,726 s each on 4 vCPUs (AMD EPYC, Intel Xeon).", "r²SCAN relaxation in our DFT code, 127 runs (167 atoms): 105 to 1,175 s each on 16 vCPUs (AMD EPYC, Intel Xeon).", "HSE06 single point in our DFT code, 4 runs (167 atoms): 451 to 855 s each on 16 vCPUs (AMD EPYC)."]}